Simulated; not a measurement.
{"material": "V2AlC", "space_group": "P6_3/mmc (194)", "method": "Plane-wave PAW DFT in our DFT code, on a perfect, fully ordered crystal, which may really be disordered, or stable only at another pressure or temperature. The main method, r²SCAN, relaxed it at 0 K within its space group, and searched its primitive cell for a lower electronic or magnetic state. Its Fermi surface is in r²SCAN, PBEsol, LAK (the meta-GGA of Lebeda, Aschebrock and Kümmel) and HSE06, all from that structure and any moments, with no further search. Spin–orbit coupling is left out unless it's named. The interpolated bands were cut into sheets at a row of energies, for a thermal mean at 295 K, and Chambers's formula was summed over the electrons' semiclassical orbits on them, without magnetic breakdown. Except in any section on phonons, the scattering isn't calculated. Every state is assumed to have either the same mean free path λ or the same relaxation time, whose size then cancels from the weak-field Hall coefficient.", "definitions": "The Hall tensor R is that of E = (R B) × J, and is negative for electrons. Its mean is a third of its trace. The Hall density is 1/|eR|, from that mean, and counts the carriers only for a single round pocket. ρλ is the resistivity times an equal path, and its mean is that of the mean conductivity. The Hall mobility is the size of the mean R over the mean resistivity, so in an anisotropic metal it mixes directions. It's left out where the anisotropy is extreme, or puts it above the mobility for every choice of axes. The ballistic conductance is per area of the named plane. x lies along a, y in the plane of a and b, and z at right angles to both.", "tests": "Our tests, as shares of a Hall tensor's largest component (or of 0.5e-10 m³/C, if that is more), for assumed scattering: in the main method, finer meshes and sheets moved about 4,000 metals' tensors at 0 K by a median 0.3%, about one in 100 by over 10%, and the worst by 56%. Our own sum over the triangles stands in for the orbits where the usual sheets failed, where ρλ differs over tenfold between directions, or where the tensors at 0 and 295 K lie very far apart. In PBEsol, VASP with BoltzTraP2 repeated 131 cells of up to 8 atoms within a median 2.5% for equal paths and 5% for equal times, though a tenth were over about 20% off, and the worst 73%. The finer settings moved the mean transverse magnetoresistance at 100 T nm by a median 0.3% of itself and up to 20%, where it's over 0.001%. HSE06's k-mesh is twice as coarse as the others', and neither it nor the phonons' meshes were tested.", "lab_check": "Our Hall coefficients missed their lab check, which was fixed beforehand for equal paths. In 15 nonmagnetic compounds at room temperature, two of them silicides and none an aluminide, the main method's differed from the measured ones by a median 59%, with one sign wrong, and 5 of 14 elements' signs were wrong too. For equal times the compounds' differed by 57%, with no sign wrong. With the phonons' own scattering they differed by 39%, with no sign wrong, in the 14 that gave a value. Most of the measurements are of films or were read off figures, and three doubtful ones were left out. Other studies of three of our worst misses, which we looked for only afterwards, differ from those used by up to tenfold and lie nearer to ours, so these figures may overstate our errors up to twofold.", "series": ["Crystals in P6_3/mmc with 2 C, 4 V and 2 X in the primitive cell: Hall coefficients", "Crystals in P6_3/mmc with 2 Al, 2 C and 4 X in the primitive cell: Hall coefficients"], "doubts": ["Some of these results are doubtful; see the notes after them."], "with_the_phonons'_scattering": {"method": "The linearised Boltzmann equation was solved at 295 K, at each functional's own 0 K lattice and without spin–orbit coupling, with harmonic phonons and their couplings from density-functional perturbation theory. It leaves out thermal expansion, anharmonicity, defects and all other scattering. The mean free path is ρλ over the resistivity, averaged over three axes.", "by_method": {"r²SCAN": {"Hall_coefficient_1e-10_m3_C": {"field along a": -2.06, "field along c": 0.203, "mean": -1.3}, "resistivity_uohm_cm": {"along a": 13.9, "along c": 60.8, "mean": 18.7}, "mean_free_path_nm": 5.94, "Hall_mobility_cm2_V_s": 7.0, "cell_lengths_A": [2.885, 2.885, 13.119]}}, "the_resistivity's_lab_check": "This method missed its lab check. At room temperature the main method differed from the measured phonon-limited resistivities of 10 compounds by a factor of 1.6 on average (7 too low). Studies of one compound can differ by 70%. It differed from 16 less certain values, most of which include defects' resistance, by a factor of 1.9 on average (15 too low)."}, "Hall_coefficient_at_295_K_for_assumed_scattering_1e-10_m3_C": {"r²SCAN": {"equal_mean_free_paths": {"field along a": -0.853, "field along c": -0.327, "mean": -0.678}, "equal_relaxation_times": {"field along a": -2.41, "field along c": 0.173, "mean": -1.55}}, "PBEsol": {"equal_mean_free_paths": {"field along a": -0.589, "field along c": 0.65, "mean": -0.176}, "equal_relaxation_times": {"field along a": -2.48, "field along c": 0.379, "mean": -1.53}}, "LAK": {"equal_mean_free_paths": {"field along a": -1.3, "field along c": -0.524, "mean": -1.04}, "equal_relaxation_times": {"field along a": -2.53, "field along c": 0.128, "mean": -1.65}}, "HSE06": {"equal_mean_free_paths": {"field along a": -1.5, "field along c": -0.661, "mean": -1.22}, "equal_relaxation_times": {"field along a": -2.68, "field along c": 0.077, "mean": -1.76}}}, "its_mean_for_equal_paths": {"sign": "All 4 methods with a value have it negative, though they share that assumption.", "range_across_methods_1e-10_m3_C": 1.04, "as_percent_of_their_mean_size": 130.0}, "from_that_mean": {"r²SCAN": {"sign": "as of electrons", "Hall_density_1e22_per_cm3": 9.21, "Hall_density_per_atom": 1.09, "Hall_mobility_for_each_nm_of_path_cm2_V_s": 0.585}, "PBEsol": {"sign": "as of electrons", "Hall_density_1e22_per_cm3": 35.5, "Hall_density_per_atom": 4.2, "Hall_mobility_for_each_nm_of_path_cm2_V_s": 0.147}, "LAK": {"sign": "as of electrons", "Hall_density_1e22_per_cm3": 6.01, "Hall_density_per_atom": 0.71, "Hall_mobility_for_each_nm_of_path_cm2_V_s": 0.899}, "HSE06": {"sign": "as of electrons", "Hall_density_1e22_per_cm3": 5.12, "Hall_density_per_atom": 0.605, "Hall_mobility_for_each_nm_of_path_cm2_V_s": 1.06}}, "by_band_in_r²SCAN_for_equal_paths": {"about": "The bands near the Fermi level, upwards in energy, but for those with next to no part. Two that a screw axis sticks together on a face of the zone count as one.", "bands": [{"percent_of_the_conductivity": 99.5, "part_of_the_mean_Hall_coefficient_1e-10_m3_C": -0.483}, {"percent_of_the_conductivity": 0.5, "part_of_the_mean_Hall_coefficient_1e-10_m3_C": -0.195}]}, "magnetoresistance": {"about": "The rise of the resistivity in a field, in % and to no finer than 0.001, for equal paths. It depends only on the field times the path. A mean is over fields and currents along x, y and z. These values have no lab check.", "transverse_mean": {"r²SCAN": {"100 T nm": 0.84, "1000 T nm": 26.0}, "PBEsol": {"100 T nm": 0.86, "1000 T nm": 26.0}, "LAK": {"100 T nm": 0.83, "1000 T nm": 26.0}, "HSE06": {"100 T nm": 0.76, "1000 T nm": 25.0}}, "longitudinal_mean": {"r²SCAN": {"100 T nm": 0.41, "1000 T nm": 11.0}, "PBEsol": {"100 T nm": 0.46, "1000 T nm": 12.0}, "LAK": {"100 T nm": 0.38, "1000 T nm": 10.0}, "HSE06": {"100 T nm": 0.35, "1000 T nm": 10.0}}, "in_r²SCAN_at_100_T_nm": {"field along x": {"current along x": 0.26, "current along y": 0.37, "current along z": 1.4}, "field along y": {"current along x": 0.37, "current along y": 0.26, "current along z": 1.4}, "field along z": {"current along x": 0.74, "current along y": 0.74, "current along z": 0.7}}}, "Fermi_surface": {"r²SCAN": {"rho_lambda_1e-16_ohm_m2": {"along a": 8.83, "along c": 31.2, "mean": 11.6}, "mean_speed_1e5_m_s": 3.95, "ballistic_conductance_1e15_S_m2": {"(0001)": 0.332, "(10-10)": 0.758, "(11-20)": 0.757, "(10-11)": 0.749}}, "PBEsol": {"rho_lambda_1e-16_ohm_m2": {"along a": 9.16, "along c": 31.0, "mean": 12.0}, "mean_speed_1e5_m_s": 3.81, "ballistic_conductance_1e15_S_m2": {"(0001)": 0.335, "(10-10)": 0.733, "(11-20)": 0.731, "(10-11)": 0.725}}, "LAK": {"rho_lambda_1e-16_ohm_m2": {"along a": 8.79, "along c": 31.4, "mean": 11.6}, "mean_speed_1e5_m_s": 4.07, "ballistic_conductance_1e15_S_m2": {"(0001)": 0.328, "(10-10)": 0.761, "(11-20)": 0.76, "(10-11)": 0.752}}, "HSE06": {"rho_lambda_1e-16_ohm_m2": {"along a": 8.7, "along c": 32.1, "mean": 11.5}, "mean_speed_1e5_m_s": 4.87, "ballistic_conductance_1e15_S_m2": {"(0001)": 0.321, "(10-10)": 0.767, "(11-20)": 0.767, "(10-11)": 0.758}}}, "at_0_K": {"Hall_coefficient_1e-10_m3_C": {"r²SCAN": {"equal_mean_free_paths": {"field along a": 0.004, "field along c": -0.619, "mean": -0.204}, "equal_relaxation_times": {"field along a": -2.26, "field along c": 0.139, "mean": -1.46}}}, "largest_change_of_a_component_with_finer_meshes_and_sheets_in_r²SCAN": {"equal_mean_free_paths": {"1e-10_m3_C": 0.002, "percent_of_the_largest_component": 0.3}, "equal_relaxation_times": {"1e-10_m3_C": 0.002, "percent_of_the_largest_component": 0.1}}}, "copper_calculated_likewise": {"Hall_coefficient_at_295_K_1e-10_m3_C": {"with_the_phonons'_scattering": {"r²SCAN": -0.399, "PBEsol": -0.389, "RPBE": -0.477}, "equal_mean_free_paths": {"r²SCAN": -0.357, "PBEsol": -0.358, "LAK": -0.35, "HSE06": -0.375}, "equal_relaxation_times": {"r²SCAN": -0.452, "PBEsol": -0.453, "LAK": -0.444, "HSE06": -0.472}}, "transverse_magnetoresistance_at_100_T_nm_percent": {"r²SCAN": 0.027, "PBEsol": 0.027, "LAK": 0.027, "HSE06": 0.028}}, "structure_in_r²SCAN": {"conventional_cell": {"lengths_A": [2.8852, 2.8852, 13.1186], "angles_deg": [90.0, 90.0, 120.0]}, "primitive_vectors_A": [[2.8852, 0.0, 0.0], [-1.4426, 2.4987, 0.0], [0.0, 0.0, 13.1186]], "fractional_sites": [["Al", 0.3333, 0.6667, 0.25], ["Al", 0.6667, 0.3333, 0.75], ["V", 0.3333, 0.6667, 0.5856], ["V", 0.6667, 0.3333, 0.4144], ["V", 0.6667, 0.3333, 0.0856], ["V", 0.3333, 0.6667, 0.9144], ["C", 0.0, 0.0, 0.0], ["C", 0.0, 0.0, 0.5]]}, "notes_on_the_results": {"doubts": ["In HSE06 the program warned of a possible lower state, with a gap or unpaired spins, though true metals can get that warning too. None was searched for.", "For a field along at least one axis, the Hall coefficient's sign depends on the scattering.", "In r²SCAN its ρλ differs 3.5-fold between directions, so a polycrystal's Hall coefficient can lie far from this mean."]}, "run_times": ["r²SCAN relaxation of the crystal, with a search for lower electronic states, in our DFT code (8 atoms): 50 s on 32 vCPUs (AMD EPYC).", "r²SCAN Fermi sheets at 295 K, with their orbits in a magnetic field, in our DFT code (8 atoms): 275 s on 16 vCPUs (Intel Xeon).", "r²SCAN Fermi sheets at 0 K, with their orbits in a magnetic field, in our DFT code, 2 runs (8 atoms): 15 to 28 s each on 16 vCPUs (AMD EPYC, Intel Xeon).", "PBEsol Fermi sheets at 295 K, with their orbits in a magnetic field, in our DFT code (8 atoms): 189 s on 16 vCPUs (Intel Xeon).", "LAK Fermi sheets at 295 K, with their orbits in a magnetic field, in our DFT code (8 atoms): 159 s on 16 vCPUs (Intel Xeon).", "HSE06 Fermi sheets at 295 K, with their orbits in a magnetic field, in our DFT code (8 atoms): 163 s on 16 vCPUs (Intel Xeon).", "r²SCAN phonons and their Hall coefficient, in our DFT code (8 atoms): 1,654 s on 32 vCPUs (AMD EPYC 9755)."]}